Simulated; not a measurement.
{"formula": "RuBi4Cl2", "space_group": "I4/m", "property": "effective masses", "method": {"name": "r²SCAN+rVV10 without spin–orbit coupling or phonons, as the bare bands' conductivity masses, averaged over each edge's carriers at 300 K", "program": "The DFT code and BoltzTraP2 26.3.1"}, "notes": ["A carrier's mass is the harmonic mean over directions.", "The distance to the next band is the least at one k-point, among the states within 0.1 eV of the edge.", "Spin–orbit coupling on its heavy atoms can change the masses markedly.", "Values are capped at 50 mₑ. A heavier mass is only rough, and the interpolation's noise can make it far too light.", "Coordinates of k are in the reciprocal axes of the conventional cell.", "The remaining notes are on the crystal's structure and ground state.", "The ground state's two gaps alone don't show whether spin–orbit coupling has inverted the bands.", "Without spin–orbit coupling, the gap in r²SCAN+rVV10 of a compound of Pb, Bi or Po can be far wider than the real one, as it is in PbTe and Bi₂Te₃."], "caution": "Some of these results are doubtful; see the notes after them.", "structure": {"cell": {"a": 11.086, "c": 6.759}, "sites": [["Ru", "4e", 0, 0, 0.209], ["Bi", "8h", 0.1133, 0.1821, 0], ["Bi", "8h", 0.3116, 0.4604, 0], ["Cl", "8h", 0.0803, 0.6519, 0]], "relaxed_in": "r²SCAN+rVV10", "starting_structure": "a calculated one, made by putting other elements into a structure from the Materials Project or the Crystallography Open Database and relaxing it with the learned potential PET-OMat"}, "values": {"electron_mass_mₑ": 0.78, "electron_masses_by_direction_mₑ": {"in the ab plane": 0.77, "along c": 0.79}, "electron_density_of_states_mass_mₑ": 2.0, "effective_density_of_conduction_states_at_300_K_per_cm3": 6.8e+19, "conduction_bottom_at": "zone-boundary point k = (0.5, 0.5, 0)", "distance_to_the_next_conduction_band_eV": 0.3, "hole_mass_mₑ": 3.1, "hole_masses_by_direction_mₑ": {"in the ab plane": "over 50", "along c": 1.1}, "hole_density_of_states_mass_mₑ": 6.9, "effective_density_of_valence_states_at_300_K_per_cm3": 4.5e+20, "valence_top_at": "zone-boundary point k = (1, 0, 0)", "distance_to_the_next_valence_band_eV": 0.14}, "ground_state": {"method": "r²SCAN+rVV10", "program": "dft", "energy_above_hull_meV_per_atom": 6, "magnetic_order": "none"}, "notes_on_the_results": {"notes": ["Holes, whose edge lies at the zone-boundary point k = (1, 0, 0): 110 mₑ in the ab plane and 1.06 along c, with a harmonic mean of 3.13. Their density-of-states mass, with all bands and valleys, is 6.89 mₑ. At the edge's own wavevector, the next band lies 0.80 eV lower. Among the states within 0.1 eV of the edge, that vertical distance falls to about 0.14 eV.", "The remaining notes are on the crystal's structure and ground state.", "The crystal's relaxation moved far from the starting structure.", "The crystal's strongest bonds, judged by their lengths, formed chains before its relaxation, and now form a three-dimensional network.", "The crystal lies 6 meV per atom above another structure of this formula, one built by analogy with a form of RuBi₄I₂, in space group P-1."], "on_the_method": {"known_error": "We have no test on bands as narrow as its holes', whose masses depend strongly on the functional, and whose real carriers often hop as small polarons."}}, "run_times": {"this_property": ["r²SCAN+rVV10 single point with band energies, 5 runs (14 atoms, 48 k-points): from 9 s (bands at 28 k-points) to 42 s (bands at 320 k-points) on 16 vCPUs (Intel Xeon), summing to 2.4 min.", "r²SCAN+rVV10 single point with band energies (14 atoms, 48 k-points, bands at 1 k-point): 13 s on 4 vCPUs (Intel Xeon).", "BoltzTraP2, band interpolation and Boltzmann transport (14 atoms, 4 bands, 424 irreducible k-points): 5 s on 4 vCPUs (AMD EPYC).", "Together these used 39 vCPU-minutes."]}}